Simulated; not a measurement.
{"material": "amorphous Sr₀.₉Al₀.₁O₁.₀₅ on GaN", "family": "amorphous insulators on GaN and silicon carbide", "design": {"channel": "GaN", "host": "Sr", "guest": "Al", "share": 0.1, "nitrogen": 0}, "what": "one periodic stack of amorphous Sr₀.₉Al₀.₁O₁.₀₅ and GaN(0001), with two interfaces", "formula": "Al6Ga120Sr49H18N120O67", "method": "Quenched from the melt with the learned potential PET-MAD, and partly relaxed in r²SCAN with the channel's inner planes held. The barriers use this stack's line-up, HSE06 edges for the channel, and dielectric-dependent PBE0 edges for the vibrating glass. The channel is two mirrored halves, whose backs are capped with hydrogen and face each other across a gap.", "check_against_measurements": {"summary": "Barriers for holes were compared with 18 photoemission values from three groups, mostly of simple oxides on GaN. A change of insulator within one group's values was 0.63 eV off, against 1.03 eV for predicting no change, but among the metal oxides alone it was hardly better than predicting no change. Barriers for electrons failed the same check (1.6 eV off, no better than no change), and oxynitrides, the interface's own dipole and the other properties are unchecked.", "properties": {"barrier for holes": {"bar": "missed, with an error in a change of 0.63 eV, where 0.5 was allowed and predicting no change gives 1.03", "least_change_taken_as_resolved": "0.65 eV"}}, "failed": {"barrier for electrons": "an error in a change of 1.63 eV, against a bar of 0.50 and 1.60 for predicting no change"}}, "known_limit": "Against 12 measured cases on GaN and SiC, ten of this method's conduction edges were within about 0.8 eV, as often high as low. MgO's was about 3 eV too low, and that of an oxide of Al and Ti 1.5 eV too high. So a change in the barrier for electrons between insulators was no better than predicting none.", "caveats": ["By our own rule, a cell is partly crystallised if its cations' strongest Bragg peak is over half a perfect crystal's. Glassy ones have 0.15 to 0.4 of it, and some lie between.", "The hybrid's gaps of these glasses can miss those of real films by about 2 eV either way. Silica's is 9.9 eV against a measured 8.9 (Afanas'ev and Stesmans, 2000), and MgO's barriers on GaN are 2.3 eV for holes and 0.1 for electrons, against a measured 1.2 and 2.8 (Supardan and colleagues, 2019)."], "quench_ps": 13.8, "partly_crystallised": false, "strongest_bragg_peak_of_the_cations": 0.177, "barriers_ev": {"electrons": 1.516, "holes": -0.159}, "r2scan_gap_at_one_k_point_ev": 1.144, "largest_force_left_ev_angstrom": 0.355, "structure_from_learned_potential": {"lattice_angstrom": [[9.567, 5.524, 0.0], [-9.567, 5.524, 0.0], [0.0, 0.0, 52.009]], "sites_fractional": [["Ga", 0.9975, 0.4979, 0.543], ["Ga", 0.1701, 0.8498, 0.5353], ["Ga", 0.0207, 0.9982, 0.5367], ["Ga", 0.1673, 0.3291, 0.5398], ["Ga", 0.3251, 0.6671, 0.5428], ["Ga", 0.3169, 0.1537, 0.5376], ["Ga", 0.4944, 0.5039, 0.5412], ["Ga", 0.6726, 0.8314, 0.5304], ["Ga", 0.5047, 0.0035, 0.5403], ["Ga", 0.6632, 0.3324, 0.5413], ["Ga", 0.8358, 0.6661, 0.5417], ["Ga", 0.8357, 0.1694, 0.5404], ["N", 0.164, 0.6734, 0.5286], ["N", 0.3448, 0.0036, 0.5253], ["N", 0.166, 0.1687, 0.5237], ["N", 0.3288, 0.5041, 0.5279], ["N", 0.5028, 0.8334, 0.5285], ["N", 0.4913, 0.3299, 0.5298], ["N", 0.6682, 0.6618, 0.5265], ["N", 0.8446, 0.0013, 0.5291], ["N", 0.6693, 0.1681, 0.5274], ["N", 0.8301, 0.4971, 0.5286], ["N", 0.9945, 0.8258, 0.5247], ["N", 0.0013, 0.3339, 0.5281], ["Ga", 0.1655, 0.6659, 0.4903], ["Ga", 0.3354, 0.001, 0.4882], ["Ga", 0.1672, 0.1682, 0.4876], ["Ga", 0.3327, 0.5006, 0.4904], ["Ga", 0.4965, 0.8328, 0.4894], ["Ga", 0.4994, 0.3331, 0.4906], ["Ga", 0.6671, 0.6624, 0.4887], ["Ga", 0.8375, 0.0037, 0.4888], ["Ga", 0.667, 0.1676, 0.4899], ["Ga", 0.8336, 0.4994, 0.4908], ["Ga", 0.9981, 0.8312, 0.4881], ["Ga", 0.0009, 0.3345, 0.4904], ["N", 0.0, 0.5, 0.4772], ["N", 0.1667, 0.8333, 0.4772], ["N", 0.0, 0.0, 0.4772], ["N", 0.1667, 0.3333, 0.4772], ["N", 0.3333, 0.6667, 0.4772], ["N", 0.3333, 0.1667, 0.4772], ["N", 0.5, 0.5, 0.4772], ["N", 0.6667, 0.8333, 0.4772], ["N", 0.5, 0.0, 0.4772], ["N", 0.6667, 0.3333, 0.4772], ["N", 0.8333, 0.6667, 0.4772], ["N", 0.8333, 0.1667, 0.4772], ["Ga", 0.0, 0.5, 0.4396], ["Ga", 0.1667, 0.8333, 0.4396], ["Ga", 0.0, 0.0, 0.4396], ["Ga", 0.1667, 0.3333, 0.4396], ["Ga", 0.3333, 0.6667, 0.4396], ["Ga", 0.3333, 0.1667, 0.4396], ["Ga", 0.5, 0.5, 0.4396], ["Ga", 0.6667, 0.8333, 0.4396], ["Ga", 0.5, 0.0, 0.4396], ["Ga", 0.6667, 0.3333, 0.4396], ["Ga", 0.8333, 0.6667, 0.4396], ["Ga", 0.8333, 0.1667, 0.4396], ["N", 0.1667, 0.6667, 0.4273], ["N", 0.3333, 1.0, 0.4273], ["N", 0.1667, 0.1667, 0.4273], ["N", 0.3333, 0.5, 0.4273], ["N", 0.5, 0.8333, 0.4273], ["N", 0.5, 0.3333, 0.4273], ["N", 0.6667, 0.6667, 0.4273], ["N", 0.8333, 1.0, 0.4273], ["N", 0.6667, 0.1667, 0.4273], ["N", 0.8333, 0.5, 0.4273], ["N", 0.0, 0.8333, 0.4273], ["N", 1.0, 0.3333, 0.4273], ["Ga", 0.1667, 0.6667, 0.3897], ["Ga", 0.3333, 1.0, 0.3897], ["Ga", 0.1667, 0.1667, 0.3897], ["Ga", 0.3333, 0.5, 0.3897], ["Ga", 0.5, 0.8333, 0.3897], ["Ga", 0.5, 0.3333, 0.3897], ["Ga", 0.6667, 0.6667, 0.3897], ["Ga", 0.8333, 1.0, 0.3897], ["Ga", 0.6667, 0.1667, 0.3897], ["Ga", 0.8333, 0.5, 0.3897], ["Ga", 0.0, 0.8333, 0.3897], ["Ga", 1.0, 0.3333, 0.3897], ["N", 0.0, 0.5, 0.3774], ["N", 0.1667, 0.8333, 0.3774], ["N", 0.0, 0.0, 0.3774], ["N", 0.1667, 0.3333, 0.3774], ["N", 0.3333, 0.6667, 0.3774], ["N", 0.3333, 0.1667, 0.3774], ["N", 0.5, 0.5, 0.3774], ["N", 0.6667, 0.8333, 0.3774], ["N", 0.5, 0.0, 0.3774], ["N", 0.6667, 0.3333, 0.3774], ["N", 0.8333, 0.6667, 0.3774], ["N", 0.8333, 0.1667, 0.3774], ["Ga", 0.0, 0.5, 0.3397], ["Ga", 0.1667, 0.8333, 0.3397], ["Ga", 0.0, 0.0, 0.3397], ["Ga", 0.1667, 0.3333, 0.3397], ["Ga", 0.3333, 0.6667, 0.3397], ["Ga", 0.3333, 0.1667, 0.3397], ["Ga", 0.5, 0.5, 0.3397], ["Ga", 0.6667, 0.8333, 0.3397], ["Ga", 0.5, 0.0, 0.3397], ["Ga", 0.6667, 0.3333, 0.3397], ["Ga", 0.8333, 0.6667, 0.3397], ["Ga", 0.8333, 0.1667, 0.3397], ["N", 0.1667, 0.6667, 0.3274], ["N", 0.3333, 1.0, 0.3274], ["N", 0.1667, 0.1667, 0.3274], ["N", 0.3333, 0.5, 0.3274], ["N", 0.5, 0.8333, 0.3274], ["N", 0.5, 0.3333, 0.3274], ["N", 0.6667, 0.6667, 0.3274], ["N", 0.8333, 1.0, 0.3274], ["N", 0.6667, 0.1667, 0.3274], ["N", 0.8333, 0.5, 0.3274], ["N", 0.0, 0.8333, 0.3274], ["N", 1.0, 0.3333, 0.3274], ["H", 0.3333, 1.0, 0.3078], ["H", 0.1667, 0.1667, 0.3078], ["H", 0.3333, 0.5, 0.3078], ["H", 0.5, 0.8333, 0.3078], ["H", 0.6667, 0.6667, 0.3078], ["H", 0.6667, 0.1667, 0.3078], ["H", 0.8333, 0.5, 0.3078], ["H", 0.0, 0.8333, 0.3078], ["H", 1.0, 0.3333, 0.3078], ["Ga", 0.0051, 0.5045, 0.997], ["Ga", 0.1724, 0.8418, 0.9962], ["Ga", 0.002, 0.0107, 0.9965], ["Ga", 0.1709, 0.3381, 0.0077], ["Ga", 0.3382, 0.6742, 0.9991], ["Ga", 0.3407, 0.1703, 0.0066], ["Ga", 0.4898, 0.4913, 0.9985], ["Ga", 0.67, 0.8337, 0.0016], ["Ga", 0.5094, 0.0026, 0.9989], ["Ga", 0.6702, 0.3361, 0.9974], ["Ga", 0.8415, 0.6722, 0.9974], ["Ga", 0.8346, 0.1675, 0.0084], ["N", 0.1697, 0.673, 0.0108], ["N", 0.3421, 0.0037, 0.0118], ["N", 0.1716, 0.1697, 0.0125], ["N", 0.334, 0.5068, 0.0133], ["N", 0.5039, 0.8368, 0.0131], ["N", 0.506, 0.3366, 0.013], ["N", 0.6648, 0.6611, 0.0108], ["N", 0.8379, 0.0018, 0.0134], ["N", 0.6692, 0.1706, 0.0128], ["N", 0.8375, 0.5019, 0.0109], ["N", 0.0059, 0.8452, 0.0103], ["N", 0.0024, 0.3358, 0.0131], ["Ga", 0.167, 0.6678, 0.0487], ["Ga", 0.3336, 0.9972, 0.0501], ["Ga", 0.1654, 0.1643, 0.0513], ["Ga", 0.3367, 0.5042, 0.0509], ["Ga", 0.5002, 0.8337, 0.0501], ["Ga", 0.5032, 0.3361, 0.0506], ["Ga", 0.6673, 0.6652, 0.0489], ["Ga", 0.8339, 0.9976, 0.051], ["Ga", 0.6638, 0.1672, 0.0507], ["Ga", 0.8341, 0.5008, 0.0486], ["Ga", 0.0009, 0.8342, 0.0484], ["Ga", 0.0003, 0.3363, 0.0517], ["N", 0.0, 0.5, 0.0622], ["N", 0.1667, 0.8333, 0.0622], ["N", 0.0, 0.0, 0.0622], ["N", 0.1667, 0.3333, 0.0622], ["N", 0.3333, 0.6667, 0.0622], ["N", 0.3333, 0.1667, 0.0622], ["N", 0.5, 0.5, 0.0622], ["N", 0.6667, 0.8333, 0.0622], ["N", 0.5, 0.0, 0.0622], ["N", 0.6667, 0.3333, 0.0622], ["N", 0.8333, 0.6667, 0.0622], ["N", 0.8333, 0.1667, 0.0622], ["Ga", 0.0, 0.5, 0.0999], ["Ga", 0.1667, 0.8333, 0.0999], ["Ga", 0.0, 0.0, 0.0999], ["Ga", 0.1667, 0.3333, 0.0999], ["Ga", 0.3333, 0.6667, 0.0999], ["Ga", 0.3333, 0.1667, 0.0999], ["Ga", 0.5, 0.5, 0.0999], ["Ga", 0.6667, 0.8333, 0.0999], ["Ga", 0.5, 0.0, 0.0999], ["Ga", 0.6667, 0.3333, 0.0999], ["Ga", 0.8333, 0.6667, 0.0999], ["Ga", 0.8333, 0.1667, 0.0999], ["N", 0.1667, 0.6667, 0.1122], ["N", 0.3333, 1.0, 0.1122], ["N", 0.1667, 0.1667, 0.1122], ["N", 0.3333, 0.5, 0.1122], ["N", 0.5, 0.8333, 0.1122], ["N", 0.5, 0.3333, 0.1122], ["N", 0.6667, 0.6667, 0.1122], ["N", 0.8333, 1.0, 0.1122], ["N", 0.6667, 0.1667, 0.1122], ["N", 0.8333, 0.5, 0.1122], ["N", 0.0, 0.8333, 0.1122], ["N", 1.0, 0.3333, 0.1122], ["Ga", 0.1667, 0.6667, 0.1498], ["Ga", 0.3333, 1.0, 0.1498], ["Ga", 0.1667, 0.1667, 0.1498], ["Ga", 0.3333, 0.5, 0.1498], ["Ga", 0.5, 0.8333, 0.1498], ["Ga", 0.5, 0.3333, 0.1498], ["Ga", 0.6667, 0.6667, 0.1498], ["Ga", 0.8333, 1.0, 0.1498], ["Ga", 0.6667, 0.1667, 0.1498], ["Ga", 0.8333, 0.5, 0.1498], ["Ga", 0.0, 0.8333, 0.1498], ["Ga", 1.0, 0.3333, 0.1498], ["N", 0.0, 0.5, 0.1621], ["N", 0.1667, 0.8333, 0.1621], ["N", 0.0, 0.0, 0.1621], ["N", 0.1667, 0.3333, 0.1621], ["N", 0.3333, 0.6667, 0.1621], ["N", 0.3333, 0.1667, 0.1621], ["N", 0.5, 0.5, 0.1621], ["N", 0.6667, 0.8333, 0.1621], ["N", 0.5, 0.0, 0.1621], ["N", 0.6667, 0.3333, 0.1621], ["N", 0.8333, 0.6667, 0.1621], ["N", 0.8333, 0.1667, 0.1621], ["Ga", 0.0, 0.5, 0.1997], ["Ga", 0.1667, 0.8333, 0.1997], ["Ga", 0.0, 0.0, 0.1997], ["Ga", 0.1667, 0.3333, 0.1997], ["Ga", 0.3333, 0.6667, 0.1997], ["Ga", 0.3333, 0.1667, 0.1997], ["Ga", 0.5, 0.5, 0.1997], ["Ga", 0.6667, 0.8333, 0.1997], ["Ga", 0.5, 0.0, 0.1997], ["Ga", 0.6667, 0.3333, 0.1997], ["Ga", 0.8333, 0.6667, 0.1997], ["Ga", 0.8333, 0.1667, 0.1997], ["N", 0.1667, 0.6667, 0.2121], ["N", 0.3333, 1.0, 0.2121], ["N", 0.1667, 0.1667, 0.2121], ["N", 0.3333, 0.5, 0.2121], ["N", 0.5, 0.8333, 0.2121], ["N", 0.5, 0.3333, 0.2121], ["N", 0.6667, 0.6667, 0.2121], ["N", 0.8333, 1.0, 0.2121], ["N", 0.6667, 0.1667, 0.2121], ["N", 0.8333, 0.5, 0.2121], ["N", 0.0, 0.8333, 0.2121], ["N", 1.0, 0.3333, 0.2121], ["H", 0.3333, 1.0, 0.2317], ["H", 0.1667, 0.1667, 0.2317], ["H", 0.3333, 0.5, 0.2317], ["H", 0.5, 0.8333, 0.2317], ["H", 0.6667, 0.6667, 0.2317], ["H", 0.6667, 0.1667, 0.2317], ["H", 0.8333, 0.5, 0.2317], ["H", 0.0, 0.8333, 0.2317], ["H", 1.0, 0.3333, 0.2317], ["O", 0.0358, 0.3862, 0.8616], ["Sr", 0.4689, 0.9931, 0.7521], ["Sr", 0.0782, 0.1458, 0.7306], ["Sr", 0.2747, 0.0724, 0.6842], ["O", 0.6812, 0.8542, 0.9667], ["O", 0.7767, 0.9053, 0.6204], ["O", 0.0546, 0.3511, 0.7147], ["O", 0.2296, 0.915, 0.7791], ["Sr", 0.79, 0.2368, 0.7147], ["Sr", 0.8142, 0.0824, 0.9403], ["Sr", 0.7797, 0.5977, 0.7548], ["O", 0.0597, 0.2748, 0.6261], ["Sr", 0.6317, 0.6345, 0.9464], ["O", 0.251, 0.3358, 0.7612], ["Sr", 0.4613, 0.8664, 0.6987], ["Sr", 0.2862, 0.5137, 0.8444], ["O", 0.524, 0.1184, 0.8943], ["O", 0.0101, 0.5003, 0.5774], ["Sr", 0.0034, 0.1406, 0.8676], ["O", 0.5459, 0.2285, 0.7662], ["Sr", 0.564, 0.152, 0.8104], ["O", 0.5556, 0.5573, 0.7351], ["Sr", 0.4582, 0.5559, 0.778], ["O", 0.2417, 0.4928, 0.9056], ["O", 0.5736, 0.8422, 0.9208], ["O", 0.7275, 0.678, 0.6571], ["Sr", 0.2871, 0.4756, 0.5997], ["O", 0.2897, 0.7079, 0.7411], ["O", 0.9892, 0.5192, 0.9047], ["O", 0.4852, 0.3396, 0.6314], ["O", 0.707, 0.7195, 0.7961], ["O", 0.9676, 0.2449, 0.9094], ["O", 0.7325, 0.0075, 0.8614], ["Sr", 0.8034, 0.0837, 0.6516], ["O", 0.505, 0.6642, 0.6255], ["Sr", 0.7664, 0.9504, 0.768], ["O", 0.4246, 0.4111, 0.8142], ["Sr", 0.121, 0.8258, 0.7375], ["Sr", 0.9322, 0.392, 0.6187], ["O", 0.3771, 0.6941, 0.9643], ["Sr", 0.4355, 0.8674, 0.8834], ["O", 0.5108, 0.0161, 0.5761], ["Sr", 0.9953, 0.8214, 0.6533], ["O", 0.1817, 0.2785, 0.5724], ["Sr", 0.112, 0.2956, 0.672], ["O", 0.911, 0.8609, 0.7433], ["Al", 0.6608, 0.7779, 0.6426], ["O", 0.2825, 0.1847, 0.9203], ["Al", 0.1257, 0.2991, 0.7871], ["O", 0.2814, 0.5788, 0.6752], ["O", 0.6199, 0.8599, 0.668], ["O", 0.9853, 0.0284, 0.681], ["Al", 0.0634, 0.4177, 0.8953], ["O", 0.5453, 0.6307, 0.8596], ["O", 0.3622, 0.7575, 0.8392], ["Al", 0.5276, 0.8418, 0.9529], ["Al", 0.304, 0.2545, 0.8295], ["Sr", 0.2731, 0.7581, 0.6469], ["O", 0.6702, 0.9741, 0.7265], ["Sr", 0.7212, 0.8049, 0.8876], ["Sr", 0.9842, 0.7118, 0.8819], ["Sr", 0.4422, 0.4447, 0.8924], ["O", 0.542, 0.9988, 0.964], ["O", 0.5263, 0.1317, 0.6944], ["O", 0.7243, 0.3408, 0.8351], ["O", 0.9745, 0.9311, 0.8906], ["O", 0.271, 0.2814, 0.8614], ["Sr", 0.2959, 0.077, 0.8779], ["Sr", 0.6672, 0.5387, 0.8321], ["Sr", 0.4853, 0.3069, 0.7258], ["O", 0.6524, 0.3107, 0.577], ["O", 0.5526, 0.9307, 0.7896], ["Sr", 0.2802, 0.7503, 0.7953], ["O", 0.2207, 0.8528, 0.902], ["Sr", 0.4502, 0.1247, 0.9378], ["O", 0.1668, 0.4705, 0.7981], ["Sr", 0.8247, 0.4809, 0.9377], ["O", 0.3528, 0.1273, 0.8288], ["Sr", 0.0909, 0.7365, 0.5924], ["O", 0.6457, 0.3046, 0.9634], ["O", 0.8614, 0.3121, 0.6687], ["O", 0.3249, 0.3178, 0.6926], ["O", 0.9797, 0.6196, 0.7816], ["O", 0.0101, 0.0823, 0.964], ["O", 0.3239, 0.6911, 0.5776], ["Sr", 0.4635, 0.5007, 0.6623], ["Sr", 0.7468, 0.2327, 0.8734], ["Sr", 0.0375, 0.4737, 0.7552], ["O", 0.5092, 0.553, 0.5747], ["Sr", 0.9865, 0.0974, 0.5962], ["O", 0.0185, 0.4804, 0.9633], ["Sr", 0.3733, 0.1349, 0.6035], ["O", 0.6966, 0.5795, 0.9073], ["O", 0.9627, 0.203, 0.7709], ["Sr", 0.772, 0.8376, 0.7042], ["Sr", 0.6618, 0.5289, 0.6027], ["O", 0.2633, 0.076, 0.7307], ["O", 0.1456, 0.1937, 0.811], ["Sr", 0.6327, 0.279, 0.658], ["O", 0.0335, 0.6269, 0.6349], ["Al", 0.6663, 0.164, 0.5878], ["Sr", 0.1897, 0.6735, 0.9352], ["Sr", 0.3139, 0.5098, 0.7202], ["Sr", 0.0336, 0.5443, 0.6882], ["O", 0.8631, 0.6982, 0.5759], ["Sr", 0.2002, 0.3201, 0.9409], ["O", 0.1781, 0.8159, 0.685], ["O", 0.2165, 0.9409, 0.6273], ["Sr", 0.3043, 0.1524, 0.7782], ["O", 0.4287, 0.4395, 0.9658], ["O", 0.9308, 0.6801, 0.8384], ["O", 0.8698, 0.4906, 0.7244], ["O", 0.8509, 0.6788, 0.9627], ["O", 0.6732, 0.1702, 0.6212], ["O", 0.2074, 0.8781, 0.9624], ["Sr", 0.6045, 0.8347, 0.8282], ["Sr", 0.5687, 0.8147, 0.589], ["Sr", 0.0833, 0.9479, 0.9326], ["Sr", 0.992, 0.8212, 0.8018], ["Sr", 0.9594, 0.4876, 0.8238], ["O", 0.8088, 0.1474, 0.5757], ["O", 0.1718, 0.9994, 0.5619]]}, "structure_after_r2scan": {"lattice_angstrom": [[9.567, 5.524, 0.0], [-9.567, 5.524, 0.0], [0.0, 0.0, 52.009]], "sites_fractional": [["Ga", 0.996, 0.4963, 0.5432], ["Ga", 0.1687, 0.8484, 0.5359], ["Ga", 0.0203, 0.9983, 0.5375], ["Ga", 0.1632, 0.3255, 0.54], ["Ga", 0.3222, 0.6646, 0.5425], ["Ga", 0.3171, 0.1531, 0.5376], ["Ga", 0.4922, 0.5032, 0.5415], ["Ga", 0.6714, 0.8305, 0.5316], ["Ga", 0.5014, 0.0022, 0.5398], ["Ga", 0.6629, 0.3321, 0.5416], ["Ga", 0.8327, 0.6647, 0.5418], ["Ga", 0.8322, 0.1678, 0.5409], ["N", 0.1617, 0.6719, 0.5284], ["N", 0.3416, 0.0022, 0.525], ["N", 0.1658, 0.1674, 0.5238], ["N", 0.3255, 0.5008, 0.5278], ["N", 0.5014, 0.8323, 0.5284], ["N", 0.4911, 0.3298, 0.5298], ["N", 0.6659, 0.6611, 0.5265], ["N", 0.8431, 0.0009, 0.5292], ["N", 0.6672, 0.1673, 0.5272], ["N", 0.8292, 0.4966, 0.5285], ["N", 0.9934, 0.8256, 0.5251], ["N", 0.998, 0.3316, 0.5281], ["Ga", 0.165, 0.6659, 0.4905], ["Ga", 0.3349, 0.0007, 0.4882], ["Ga", 0.1672, 0.1681, 0.4878], ["Ga", 0.332, 0.5, 0.4905], ["Ga", 0.4969, 0.8327, 0.4896], ["Ga", 0.4993, 0.3332, 0.4909], ["Ga", 0.667, 0.6628, 0.489], ["Ga", 0.8375, 0.0035, 0.4894], ["Ga", 0.6669, 0.1678, 0.4901], ["Ga", 0.8335, 0.4994, 0.491], ["Ga", 0.998, 0.8313, 0.4885], ["Ga", 0.0003, 0.3341, 0.4906], ["N", 0.0, 0.5, 0.4772], ["N", 0.1667, 0.8333, 0.4772], ["N", 0.0, 0.0, 0.4772], ["N", 0.1667, 0.3333, 0.4772], ["N", 0.3333, 0.6667, 0.4772], ["N", 0.3333, 0.1667, 0.4772], ["N", 0.5, 0.5, 0.4772], ["N", 0.6667, 0.8333, 0.4772], ["N", 0.5, 0.0, 0.4772], ["N", 0.6667, 0.3333, 0.4772], ["N", 0.8333, 0.6667, 0.4772], ["N", 0.8333, 0.1667, 0.4772], ["Ga", 0.0, 0.5, 0.4396], ["Ga", 0.1667, 0.8333, 0.4396], ["Ga", 0.0, 0.0, 0.4396], ["Ga", 0.1667, 0.3333, 0.4396], ["Ga", 0.3333, 0.6667, 0.4396], ["Ga", 0.3333, 0.1667, 0.4396], ["Ga", 0.5, 0.5, 0.4396], ["Ga", 0.6667, 0.8333, 0.4396], ["Ga", 0.5, 0.0, 0.4396], ["Ga", 0.6667, 0.3333, 0.4396], ["Ga", 0.8333, 0.6667, 0.4396], ["Ga", 0.8333, 0.1667, 0.4396], ["N", 0.1667, 0.6667, 0.4273], ["N", 0.3333, 1.0, 0.4273], ["N", 0.1667, 0.1667, 0.4273], ["N", 0.3333, 0.5, 0.4273], ["N", 0.5, 0.8333, 0.4273], ["N", 0.5, 0.3333, 0.4273], ["N", 0.6667, 0.6667, 0.4273], ["N", 0.8333, 1.0, 0.4273], ["N", 0.6667, 0.1667, 0.4273], ["N", 0.8333, 0.5, 0.4273], ["N", 0.0, 0.8333, 0.4273], ["N", 1.0, 0.3333, 0.4273], ["Ga", 0.1667, 0.6667, 0.3897], ["Ga", 0.3333, 1.0, 0.3897], ["Ga", 0.1667, 0.1667, 0.3897], ["Ga", 0.3333, 0.5, 0.3897], ["Ga", 0.5, 0.8333, 0.3897], ["Ga", 0.5, 0.3333, 0.3897], ["Ga", 0.6667, 0.6667, 0.3897], ["Ga", 0.8333, 1.0, 0.3897], ["Ga", 0.6667, 0.1667, 0.3897], ["Ga", 0.8333, 0.5, 0.3897], ["Ga", 0.0, 0.8333, 0.3897], ["Ga", 1.0, 0.3333, 0.3897], ["N", 0.0, 0.5, 0.3774], ["N", 0.1667, 0.8333, 0.3774], ["N", 0.0, 0.0, 0.3774], ["N", 0.1667, 0.3333, 0.3774], ["N", 0.3333, 0.6667, 0.3774], ["N", 0.3333, 0.1667, 0.3774], ["N", 0.5, 0.5, 0.3774], ["N", 0.6667, 0.8333, 0.3774], ["N", 0.5, 0.0, 0.3774], ["N", 0.6667, 0.3333, 0.3774], ["N", 0.8333, 0.6667, 0.3774], ["N", 0.8333, 0.1667, 0.3774], ["Ga", 0.0, 0.5, 0.3397], ["Ga", 0.1667, 0.8333, 0.3397], ["Ga", 0.0, 0.0, 0.3397], ["Ga", 0.1667, 0.3333, 0.3397], ["Ga", 0.3333, 0.6667, 0.3397], ["Ga", 0.3333, 0.1667, 0.3397], ["Ga", 0.5, 0.5, 0.3397], ["Ga", 0.6667, 0.8333, 0.3397], ["Ga", 0.5, 0.0, 0.3397], ["Ga", 0.6667, 0.3333, 0.3397], ["Ga", 0.8333, 0.6667, 0.3397], ["Ga", 0.8333, 0.1667, 0.3397], ["N", 0.1667, 0.6667, 0.3274], ["N", 0.3333, 1.0, 0.3274], ["N", 0.1667, 0.1667, 0.3274], ["N", 0.3333, 0.5, 0.3274], ["N", 0.5, 0.8333, 0.3274], ["N", 0.5, 0.3333, 0.3274], ["N", 0.6667, 0.6667, 0.3274], ["N", 0.8333, 1.0, 0.3274], ["N", 0.6667, 0.1667, 0.3274], ["N", 0.8333, 0.5, 0.3274], ["N", 0.0, 0.8333, 0.3274], ["N", 1.0, 0.3333, 0.3274], ["H", 0.3333, 1.0, 0.3078], ["H", 0.1667, 0.1667, 0.3078], ["H", 0.3333, 0.5, 0.3078], ["H", 0.5, 0.8333, 0.3078], ["H", 0.6667, 0.6667, 0.3078], ["H", 0.6667, 0.1667, 0.3078], ["H", 0.8333, 0.5, 0.3078], ["H", 0.0, 0.8333, 0.3078], ["H", 1.0, 0.3333, 0.3078], ["Ga", 0.0057, 0.5013, 0.9971], ["Ga", 0.1722, 0.839, 0.9965], ["Ga", 0.0018, 0.0082, 0.9969], ["Ga", 0.1931, 0.3436, 0.0008], ["Ga", 0.3373, 0.6741, 0.9999], ["Ga", 0.339, 0.1722, 0.0048], ["Ga", 0.48, 0.4865, 0.0028], ["Ga", 0.668, 0.8318, 0.0006], ["Ga", 0.5091, 0.0024, 0.9986], ["Ga", 0.6659, 0.3361, 0.998], ["Ga", 0.8396, 0.668, 0.9969], ["Ga", 0.8409, 0.1701, 0.0057], ["N", 0.1684, 0.6716, 0.0112], ["N", 0.3422, 0.0052, 0.0114], ["N", 0.1693, 0.1669, 0.0127], ["N", 0.3339, 0.5135, 0.0157], ["N", 0.5047, 0.8379, 0.0131], ["N", 0.5039, 0.3352, 0.0144], ["N", 0.6618, 0.658, 0.0106], ["N", 0.8353, 0.9996, 0.0126], ["N", 0.673, 0.1717, 0.0118], ["N", 0.837, 0.4995, 0.0111], ["N", 0.0034, 0.8406, 0.0102], ["N", 0.0136, 0.3349, 0.0111], ["Ga", 0.1668, 0.6675, 0.0487], ["Ga", 0.3339, 0.9986, 0.0495], ["Ga", 0.1654, 0.166, 0.0503], ["Ga", 0.3332, 0.5024, 0.0517], ["Ga", 0.5001, 0.8334, 0.0499], ["Ga", 0.5019, 0.3342, 0.0512], ["Ga", 0.6669, 0.6651, 0.0489], ["Ga", 0.8338, 0.9983, 0.0503], ["Ga", 0.6655, 0.1673, 0.0498], ["Ga", 0.8341, 0.5005, 0.0485], ["Ga", 0.0007, 0.8342, 0.0482], ["Ga", 0.0038, 0.3365, 0.0497], ["N", 0.0, 0.5, 0.0622], ["N", 0.1667, 0.8333, 0.0622], ["N", 0.0, 0.0, 0.0622], ["N", 0.1667, 0.3333, 0.0622], ["N", 0.3333, 0.6667, 0.0622], ["N", 0.3333, 0.1667, 0.0622], ["N", 0.5, 0.5, 0.0622], ["N", 0.6667, 0.8333, 0.0622], ["N", 0.5, 0.0, 0.0622], ["N", 0.6667, 0.3333, 0.0622], ["N", 0.8333, 0.6667, 0.0622], ["N", 0.8333, 0.1667, 0.0622], ["Ga", 0.0, 0.5, 0.0999], ["Ga", 0.1667, 0.8333, 0.0999], ["Ga", 0.0, 0.0, 0.0999], ["Ga", 0.1667, 0.3333, 0.0999], ["Ga", 0.3333, 0.6667, 0.0999], ["Ga", 0.3333, 0.1667, 0.0999], ["Ga", 0.5, 0.5, 0.0999], ["Ga", 0.6667, 0.8333, 0.0999], ["Ga", 0.5, 0.0, 0.0999], ["Ga", 0.6667, 0.3333, 0.0999], ["Ga", 0.8333, 0.6667, 0.0999], ["Ga", 0.8333, 0.1667, 0.0999], ["N", 0.1667, 0.6667, 0.1122], ["N", 0.3333, 1.0, 0.1122], ["N", 0.1667, 0.1667, 0.1122], ["N", 0.3333, 0.5, 0.1122], ["N", 0.5, 0.8333, 0.1122], ["N", 0.5, 0.3333, 0.1122], ["N", 0.6667, 0.6667, 0.1122], ["N", 0.8333, 1.0, 0.1122], ["N", 0.6667, 0.1667, 0.1122], ["N", 0.8333, 0.5, 0.1122], ["N", 0.0, 0.8333, 0.1122], ["N", 1.0, 0.3333, 0.1122], ["Ga", 0.1667, 0.6667, 0.1498], ["Ga", 0.3333, 1.0, 0.1498], ["Ga", 0.1667, 0.1667, 0.1498], ["Ga", 0.3333, 0.5, 0.1498], ["Ga", 0.5, 0.8333, 0.1498], ["Ga", 0.5, 0.3333, 0.1498], ["Ga", 0.6667, 0.6667, 0.1498], ["Ga", 0.8333, 1.0, 0.1498], ["Ga", 0.6667, 0.1667, 0.1498], ["Ga", 0.8333, 0.5, 0.1498], ["Ga", 0.0, 0.8333, 0.1498], ["Ga", 1.0, 0.3333, 0.1498], ["N", 0.0, 0.5, 0.1621], ["N", 0.1667, 0.8333, 0.1621], ["N", 0.0, 0.0, 0.1621], ["N", 0.1667, 0.3333, 0.1621], ["N", 0.3333, 0.6667, 0.1621], ["N", 0.3333, 0.1667, 0.1621], ["N", 0.5, 0.5, 0.1621], ["N", 0.6667, 0.8333, 0.1621], ["N", 0.5, 0.0, 0.1621], ["N", 0.6667, 0.3333, 0.1621], ["N", 0.8333, 0.6667, 0.1621], ["N", 0.8333, 0.1667, 0.1621], ["Ga", 0.0, 0.5, 0.1997], ["Ga", 0.1667, 0.8333, 0.1997], ["Ga", 0.0, 0.0, 0.1997], ["Ga", 0.1667, 0.3333, 0.1997], ["Ga", 0.3333, 0.6667, 0.1997], ["Ga", 0.3333, 0.1667, 0.1997], ["Ga", 0.5, 0.5, 0.1997], ["Ga", 0.6667, 0.8333, 0.1997], ["Ga", 0.5, 0.0, 0.1997], ["Ga", 0.6667, 0.3333, 0.1997], ["Ga", 0.8333, 0.6667, 0.1997], ["Ga", 0.8333, 0.1667, 0.1997], ["N", 0.1667, 0.6667, 0.2121], ["N", 0.3333, 1.0, 0.2121], ["N", 0.1667, 0.1667, 0.2121], ["N", 0.3333, 0.5, 0.2121], ["N", 0.5, 0.8333, 0.2121], ["N", 0.5, 0.3333, 0.2121], ["N", 0.6667, 0.6667, 0.2121], ["N", 0.8333, 1.0, 0.2121], ["N", 0.6667, 0.1667, 0.2121], ["N", 0.8333, 0.5, 0.2121], ["N", 0.0, 0.8333, 0.2121], ["N", 1.0, 0.3333, 0.2121], ["H", 0.3333, 1.0, 0.2317], ["H", 0.1667, 0.1667, 0.2317], ["H", 0.3333, 0.5, 0.2317], ["H", 0.5, 0.8333, 0.2317], ["H", 0.6667, 0.6667, 0.2317], ["H", 0.6667, 0.1667, 0.2317], ["H", 0.8333, 0.5, 0.2317], ["H", 0.0, 0.8333, 0.2317], ["H", 1.0, 0.3333, 0.2317], ["O", 0.0075, 0.3612, 0.8612], ["Sr", 0.4329, 0.9598, 0.7531], ["Sr", 0.043, 0.1285, 0.7317], ["Sr", 0.2369, 0.054, 0.6848], ["O", 0.668, 0.8337, 0.9655], ["O", 0.757, 0.8937, 0.6211], ["O", 0.0226, 0.3343, 0.7155], ["O", 0.1985, 0.8905, 0.779], ["Sr", 0.7556, 0.2196, 0.716], ["Sr", 0.816, 0.0174, 0.9311], ["Sr", 0.749, 0.5837, 0.7553], ["O", 0.0387, 0.2667, 0.6269], ["Sr", 0.6006, 0.5938, 0.9497], ["O", 0.2184, 0.3148, 0.7616], ["Sr", 0.4382, 0.8537, 0.6989], ["Sr", 0.2582, 0.4884, 0.8446], ["O", 0.5037, 0.0997, 0.8936], ["O", 0.005, 0.4946, 0.5775], ["Sr", 0.9755, 0.1163, 0.8666], ["O", 0.5099, 0.197, 0.7656], ["Sr", 0.5352, 0.1329, 0.8099], ["O", 0.5222, 0.5348, 0.736], ["Sr", 0.4262, 0.5322, 0.7787], ["O", 0.2183, 0.474, 0.9045], ["O", 0.5447, 0.82, 0.9202], ["O", 0.6995, 0.6563, 0.6549], ["Sr", 0.2715, 0.4713, 0.5996], ["O", 0.259, 0.6938, 0.7394], ["O", 0.9726, 0.5079, 0.904], ["O", 0.4648, 0.3308, 0.6302], ["O", 0.6796, 0.7001, 0.7963], ["O", 0.9464, 0.2296, 0.9089], ["O", 0.7035, 0.9776, 0.863], ["Sr", 0.7846, 0.0722, 0.6529], ["O", 0.4807, 0.656, 0.6256], ["Sr", 0.7373, 0.9325, 0.7692], ["O", 0.3968, 0.381, 0.8138], ["Sr", 0.09, 0.8081, 0.7372], ["Sr", 0.9087, 0.3813, 0.6188], ["O", 0.3705, 0.6807, 0.965], ["Sr", 0.4139, 0.8493, 0.883], ["O", 0.4977, 0.0136, 0.5752], ["Sr", 0.9644, 0.8049, 0.6531], ["O", 0.1648, 0.2695, 0.5727], ["Sr", 0.0874, 0.2864, 0.6731], ["O", 0.8808, 0.8458, 0.744], ["Al", 0.6376, 0.765, 0.6429], ["O", 0.2737, 0.1756, 0.9197], ["Al", 0.0951, 0.2795, 0.7877], ["O", 0.2509, 0.561, 0.6754], ["O", 0.5998, 0.8459, 0.6686], ["O", 0.9559, 0.0148, 0.681], ["Al", 0.04, 0.4003, 0.8943], ["O", 0.5165, 0.5999, 0.8588], ["O", 0.337, 0.7341, 0.8404], ["Al", 0.517, 0.8313, 0.9528], ["Al", 0.2731, 0.2273, 0.8293], ["Sr", 0.2368, 0.7399, 0.6488], ["O", 0.6428, 0.9571, 0.727], ["Sr", 0.6811, 0.7657, 0.8878], ["Sr", 0.9572, 0.6973, 0.8838], ["Sr", 0.4133, 0.4165, 0.892], ["O", 0.5329, 0.9895, 0.9639], ["O", 0.4925, 0.1082, 0.6938], ["O", 0.6975, 0.3187, 0.8355], ["O", 0.9247, 0.9185, 0.8988], ["O", 0.2407, 0.254, 0.8614], ["Sr", 0.2844, 0.0631, 0.8773], ["Sr", 0.6399, 0.515, 0.831], ["Sr", 0.4522, 0.2854, 0.7263], ["O", 0.652, 0.3103, 0.577], ["O", 0.5189, 0.9049, 0.7906], ["Sr", 0.2506, 0.7309, 0.7973], ["O", 0.1951, 0.8399, 0.9019], ["Sr", 0.4415, 0.1135, 0.9372], ["O", 0.1409, 0.4526, 0.7988], ["Sr", 0.8103, 0.4633, 0.9379], ["O", 0.319, 0.0976, 0.8289], ["Sr", 0.0754, 0.7307, 0.593], ["O", 0.6129, 0.3154, 0.9647], ["O", 0.8314, 0.2988, 0.6692], ["O", 0.2986, 0.3025, 0.6919], ["O", 0.943, 0.5954, 0.7834], ["O", 0.0046, 0.0655, 0.9636], ["O", 0.3131, 0.6862, 0.5768], ["Sr", 0.4357, 0.4844, 0.6619], ["Sr", 0.7247, 0.2087, 0.873], ["Sr", 0.0058, 0.4552, 0.7566], ["O", 0.5007, 0.5527, 0.5747], ["Sr", 0.9719, 0.0889, 0.5979], ["O", 0.0085, 0.4792, 0.9631], ["Sr", 0.3534, 0.1224, 0.6038], ["O", 0.6596, 0.5516, 0.91], ["O", 0.9312, 0.1873, 0.7717], ["Sr", 0.7458, 0.825, 0.7051], ["Sr", 0.6487, 0.5294, 0.6048], ["O", 0.2271, 0.0589, 0.7307], ["O", 0.1136, 0.1715, 0.8114], ["Sr", 0.6027, 0.2597, 0.658], ["O", 0.0029, 0.6147, 0.6339], ["Al", 0.653, 0.1573, 0.5877], ["Sr", 0.1813, 0.6572, 0.9342], ["Sr", 0.2841, 0.4934, 0.7208], ["Sr", 0.0007, 0.5256, 0.6903], ["O", 0.8526, 0.6945, 0.576], ["Sr", 0.164, 0.2909, 0.9385], ["O", 0.1342, 0.7949, 0.685], ["O", 0.1905, 0.9289, 0.6271], ["Sr", 0.2712, 0.1279, 0.7778], ["O", 0.3474, 0.3847, 0.9748], ["O", 0.902, 0.6664, 0.8405], ["O", 0.8383, 0.4724, 0.7257], ["O", 0.8349, 0.6645, 0.9623], ["O", 0.6535, 0.1567, 0.621], ["O", 0.2048, 0.8649, 0.9626], ["Sr", 0.5769, 0.8091, 0.8286], ["Sr", 0.5516, 0.8142, 0.5902], ["Sr", 0.0793, 0.9307, 0.9336], ["Sr", 0.962, 0.8004, 0.8023], ["Sr", 0.9326, 0.4706, 0.825], ["O", 0.7947, 0.1373, 0.5758], ["O", 0.1713, 0.9981, 0.5621]]}, "definitions": "The barrier for holes is the channel's valence edge less the insulator's, and that for electrons is the insulator's conduction edge less the channel's. By our own rule, the glass's valence edge passes over one filled level for every 20 anions, which in oxides usually puts it 0.2 to 0.7 eV under the highest, and with nitrogen can put it further. Its conduction edge passes over up to as many empty levels that are spread over fewer than ten atoms.", "run_times": ["r²SCAN and HSE06 on the channel's crystal (4 atoms): 11 s on 16 vCPUs (Intel Xeon).", "melt, quench and vibrations of the glass with PET-MAD, 6 runs (113 atoms): 2,340 to 8,472 s each on 4 vCPUs (AMD EPYC).", "r²SCAN relaxation of the glass in the DFT code, 6 runs (113 atoms): 171 to 384 s each on 16 vCPUs (AMD EPYC, Intel Xeon).", "levels of the glass in the DFT code, once with HSE06 and twice with dielectric-dependent PBE0, 6 runs (113 atoms): 332 to 645 s each on 16 vCPUs (AMD EPYC, Intel Xeon).", "melt and quench of the insulator on the channel with PET-MAD, 10 runs (290 atoms): 685 to 2,175 s each on 16 vCPUs (AMD EPYC, Intel Xeon).", "r²SCAN relaxation of the stack in the DFT code, 10 runs (380 atoms): 711 to 2,630 s each on 16 vCPUs (Intel Xeon)."]}